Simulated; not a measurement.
{"formula": "Cs4SrI6", "space_group": "R-3c", "property": "lattice thermal conductivity", "of": {"temperature_K": 300}, "method": {"name": "the phonons' Boltzmann equation with three-phonon, four-phonon and isotope scattering, and wave-like tunnelling between branches, on forces from r²SCAN+rVV10", "program": "The DFT code, phono3py 4.13 and FourPhonon 1.3, with our own scripts for the force constants", "known_error": "In our tests near 300 K, some in PBEsol, crystals that were too anharmonic for this method or had imaginary modes came out at 0.3 to 4 times the measured value."}, "notes": ["The crystal is taken as perfectly ordered, and any mixing of its elements on one kind of site, as in a solid solution, would usually lower the conductivity, and greatly if their masses differ widely.", "An element's sites are numbered in the order in which the structure lists them.", "Wavevectors q are in the reciprocal axes of the conventional cell.", "The values leave out spin–orbit coupling.", "The remaining notes are on the crystal's structure and ground state.", "The gap of a halide in r²SCAN+rVV10 is typically 25 to 35% too narrow, by our tests.", "With spin–orbit coupling a gap in r²SCAN+rVV10 is usually too narrow, so it needn't be nearer the real one than the gap without."], "caution": "Some of these results are doubtful; see the notes after them.", "values": {"conductivity_W_per_m_K": null}, "structure": {"cell": {"a": 14.546, "c": 18.325}, "sites": [["Cs", "6a", 0, 0, 0.25], ["Cs", "18e", 0.3791, 0, 0.25], ["Sr", "6b", 0, 0, 0], ["I", "36f", 0.0316, 0.1969, 0.3965]], "relaxed_in": "r²SCAN+rVV10", "starting_structure": "a calculated one from the Alexandria database"}, "ground_state": {"method": "r²SCAN+rVV10", "program": "dft", "energy_above_hull_meV_per_atom": 4, "magnetic_order": "none"}, "notes_on_the_results": {"notes": ["The conductivity isn't settled, since in displacements as large as thermal motion's at 300 K the cubic forces are 30.2% of the harmonic ones, and we trust force constants of the lattice at rest only up to 30%. Its phonons' widths are on average 5.9% of their frequencies. The fitted force constants give no imaginary phonon.", "The solution itself came to 0.24 W/(m K), as a mean over directions. That and the figures below may be far off, and count as no values. In our tests, crystals that were too anharmonic mostly came out at 0.4 to 0.9 times their measured conductivities, but CuI at 4 times. The force constants were fitted to the forces in 64 randomly displaced supercells, with Born charges found by perturbation theory with r²SCAN.", "By direction, the solution came to 0.21 W/(m K) in the plane of a and b, and 0.31 along c.", "The heat capacity is 0.81 MJ/(m³ K). In displacements as large as classical thermal motion's, the cubic forces are 30% of the harmonic ones. The strongest bonds set that figure, which says little of a loosely held atom. Over all the modes, most of which carry little heat, the phonons' widths are on average 5.9% of their frequencies. Four-phonon collisions make 13% of the scattering of those that carry the heat.", "Half of the heat is carried by phonons below 18 cm⁻¹, and nine tenths below 56, in a spectrum that reaches 139 and whose widest gap runs from 94 to 125. Half is carried by free paths of over 6.3 nm, in modes that hold 1.1% of the heat capacity. Half is carried by phonons that are faster than 1.1 km/s, and half by those that live longer than 5.2 ps. These medians follow whichever modes still carry the heat, so more scattering can raise them.", "By frequency, in steps of 10 cm⁻¹ from zero, the shares of the heat are 20, 34, 19, 8, 6, 4 and 4%, with 5% above 70. By branch, counted from the lowest at each wavevector, the first 6 carry 18, 20, 18, 6, 9 and 2%, and the other 60 together 27%.", "These are the 8 modes with the largest shares of the heat on this mesh of 375 wavevectors, each with its number of equivalent wavevectors, its frequency, speed and lifetime, and their joint share: branch 3 at q = (1/5, 0, 0), ×6, 11 cm⁻¹, 2.0 km/s, 13 ps, 4.8%; branch 2 at q = (1/5, 0, 0), ×6, 7 cm⁻¹, 1.4 km/s, 21 ps, 3.4%; branch 3 at q = (0, 0, 1/5), ×2, 8 cm⁻¹, 2.3 km/s, 31 ps, 3.1%; branch 3 at q = (1/5, 0, 1/5), ×6, 14 cm⁻¹, 2.1 km/s, 9.7 ps, 3.0%; branch 1 at q = (1/5, 0, 0), ×6, 6 cm⁻¹, 1.1 km/s, 25 ps, 2.9%; branch 3 at q = (0, 1/5, 1/5), ×6, 14 cm⁻¹, 2.1 km/s, 8.4 ps, 2.6%; branch 1 at q = (0, 1/5, 1/5), ×6, 8 cm⁻¹, 1.2 km/s, 18 ps, 1.9%; branch 2 at q = (0, 1/5, 1/5), ×6, 8 cm⁻¹, 1.1 km/s, 20 ps, 1.8%. The modes nearest Γ also stand for the longer waves that the mesh misses, so their shares, and those of the lowest frequencies, depend on the mesh.", "It would be 10% higher without four-phonon scattering, the same with one isotope of each element, and the same by relaxation times. Tunnelling between modes gives 43% of it, or 0.10 W/(m K), which is left out of the shares of the heat above. Our own correction for the longest sound waves, which phono3py's mesh samples poorly, gives 7% of the conductivity. In grains of 100 nm, whose walls scatter every phonon, it is 0.22 W/(m K), or 92% as much. That includes 0.10 W/(m K) of tunnelling, which was calculated again with the walls' scattering added to the modes' widths. Of the heat in those grains, tunnelling aside, half is carried below 20 cm⁻¹ and nine tenths below 58, and the lowest three branches carry 52%. With tunnelling, the conductivity within such a grain is 0.19 W/(m K) along a, 0.19 along b and 0.29 along c. Tunnelling isn't calculated again for the mean values without four-phonon scattering and with one isotope of each element, but is held at 0.10 W/(m K).", "By the fitted force constants, the lowest optical mode at Γ is 16 cm⁻¹, with 54% of its kinetic energy on Cs (39% on Cs1 and 15% on Cs2) and 46% on I; and the lowest mode of the waves that double the cell, at q = (1/2, 0, 1/2), is 17 cm⁻¹, with 49% of its kinetic energy on I and 46% on Cs (26% on Cs2 and 20% on Cs1). Under 40 cm⁻¹ the fit can be off by tens of cm⁻¹, and can hide a weak instability. A mode can be low because its atoms are heavy, so these shares needn't show which atom is held most loosely.", "At 300 K its phonons are strongly damped. Heat then also shifts their frequencies, which is left out, and can change the value by a third or more.", "A separate calculation of its harmonic spectrum, by frozen waves, found no imaginary mode at its own wavevectors.", "The remaining notes are on the crystal's structure and ground state.", "The ground state's band edges weren't searched for again with spin–orbit coupling, so its gap with that may be too wide."]}, "run_times": {"this_property": ["Drawing of randomly displaced supercells: 2 s on 4 vCPUs (AMD EPYC).", "r²SCAN+rVV10 single point, 68 runs: from 9 s (88 atoms, 1 k-point) to 3.7 min (110 atoms, 4 k-points) on 16 vCPUs, summing to 44 min.", "r²SCAN DFPT permittivity and Born charges with their ground state (22 atoms, 3×3×3 k-mesh, further k-points of its own for the field's response): 59 s on 16 vCPUs (Intel Xeon).", "phono3py and FourPhonon, phonon Boltzmann transport with three-phonon scattering and randomly sampled four-phonon processes, after a fit of force constants to given forces (22 atoms, 375 three-phonon q-points): 6.1 min on 16 vCPUs (Intel Xeon).", "Together these used 14 vCPU-hours."]}}